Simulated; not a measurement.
{"formula": "SrPt6Ga12", "space_group": "R-3m", "property": "relaxed structure and formation energy", "method": {"name": "r²SCAN", "program": "our DFT code", "known_error": "On alloys and other crystals with few anions or none in our tests, it missed measured formation enthalpies by 0.05 eV per atom and volumes by 1.5% on average. Its competing phases and elements may have used any of our builds. Put on one zero, their energies agreed within 0.13 meV per atom in nine of ten, but about one magnetic run in fifty ended in another state."}, "notes": ["A learned potential took the relaxation's first steps, and DFT finished it. No distortion of lower symmetry was looked for, except any that an order of spins or orbitals brings, so the crystal may be unstable against one.", "The values with spin–orbit coupling rest on a further run, with no atom moved. All the others leave it out. In our tests on six compounds, our DFT code and VASP differed by 0.01 eV per atom on average in the coupling's effect on the formation energy.", "The hull is built from a list of measured and predicted phases of these elements, in the same method. Most of those were relaxed by a learned potential and then loosely by DFT, which in a few left the potential's cell as it was.", "In our tests the cohesive energies of 22 transition metals missed by 0.4 eV per atom on average, and a compound carries its elements' errors in proportion.", "The states at the Fermi level are averaged over about 0.1 eV.", "A label such as Ga1 counts that element's sites, in the structure's order.", "The formation energy is relative to fcc Sr (ferromagnetic in r²SCAN, unlike the real metal; the moments lower that metal by about 8 meV per Sr atom), fcc Pt and α-Ga.", "Our list of phases has no other structure of this formula, so none was compared."], "values": {"formation_energy_eV_per_atom": -0.629, "energy_above_hull_meV_per_atom": 55, "cohesive_energy_eV_per_atom": 4.31, "band_gap_eV": 0.0, "states_at_fermi_level_per_eV_per_atom": 0.16, "unenhanced_sommerfeld_coefficient_mJ_per_K2_per_mol_of_atoms": 0.39, "density_g_per_cm3": 10.61, "volume_Å3_per_atom": 17.25, "magnetic_order": "none", "formation_energy_with_spin_orbit_eV_per_atom": -0.612, "band_gap_with_spin_orbit_eV": 0.0, "states_at_fermi_level_with_spin_orbit_per_eV_per_atom": 0.17, "dimensions_of_bonding": 3, "is_polar": false, "nearest_neighbours_Å": {"Pt–Ga": 2.51, "Sr–Ga": 3.25}, "neighbours": {"Sr": "18 Ga (6 at 3.25 and 12 at 3.81 Å) and 6 Pt at 3.82 Å", "Pt": "8 Ga at 2.51 to 2.85 Å, 2 Pt at 3.10 Å and 1 Sr at 3.82 Å", "Ga1": "4 Pt (2 at 2.51 and 2 at 2.66 Å), 7 Ga (3 at 2.52 to 2.78 and 4 at 3.14 to 3.48 Å) and 2 Sr at 3.81 Å", "Ga2": "4 Pt (1 at 2.54, 2 at 2.64 and 1 at 2.85 Å), 5 Ga (2 at 2.78, 2 at 2.90 and 1 at 3.22 Å) and 1 Sr at 3.25 Å"}, "lowest_mixture_of_other_formulas": [{"formula": "PtGa2", "space_group": "Fm-3m", "share_of_atoms": 0.537, "formation_energy_eV_per_atom": -0.63, "structure_is_from": "the Materials Project"}, {"formula": "SrPt3Ga5", "space_group": "Pnma", "share_of_atoms": 0.379, "formation_energy_eV_per_atom": -0.788, "structure_is_by_analogy": true}, {"formula": "SrPtGa6", "space_group": "P4/mmm", "share_of_atoms": 0.084, "formation_energy_eV_per_atom": -0.552, "structure_is_from": "OQMD"}], "energy_above_that_mixture_meV_per_atom": 55}, "structure": {"cell": {"a": 11.344, "c": 8.825}, "sites": [["Sr", "3a", 0, 0, 0], ["Pt", "18h", 0.1434, 0.8566, 0.5733], ["Ga", "18g", 0.3887, 0, 0.5], ["Ga", "18h", 0.0852, 0.9148, 0.316]], "relaxed_in": "r²SCAN", "before_relaxation": {"source": "a calculated one from the Alexandria database", "space_group": "R-3m", "cell": {"a": 11.48, "c": 8.904}, "sites": [["Sr", "3a", 0, 0, 0], ["Pt", "18h", 0.1437, 0.8563, 0.5739], ["Ga", "18g", 0.3884, 0, 0.5], ["Ga", "18h", 0.0853, 0.9147, 0.3166]]}}, "notes_on_the_results": {"notes": ["No lower state came from starting with parallel spins."]}, "run_times": {"relaxation_and_ground_state": ["The learned potential PET-MAD, first guess at the structure, which DFT may not use (19 atoms): 11 s on 4 vCPUs (Intel Xeon).", "Our DFT code, r²SCAN single point, 2 runs (19 atoms): 16 s (100 k-points, light settings) and 17 s (28 k-points, spin-polarised) on 4 vCPUs (Intel Xeon).", "Our DFT code, r²SCAN single point, 3 runs (19 atoms): from 8 s (100 k-points, spin-polarised, light settings) to 14 s (7×7×7 k-mesh) on 16 vCPUs, summing to 34 s.", "Our DFT code, r²SCAN relaxation (19 atoms, 175 k-points, 6 steps): 15 s on 16 vCPUs (Intel Xeon).", "Our DFT code, r²SCAN single point with band energies (19 atoms, 175 k-points, bands at 103 k-points): 35 s on 16 vCPUs (Intel Xeon).", "Our DFT code, r²SCAN single point with density of states (19 atoms, 4×4×4 k-mesh, 8×8×8 k-mesh for the density of states): 11 s on 16 vCPUs (Intel Xeon).", "Our DFT code, r²SCAN+SOC single point with density of states (19 atoms, 4×4×4 k-mesh, 8×8×8 k-mesh for the density of states): 95 s on 16 vCPUs (Intel Xeon).", "Together these used 54 vCPU-minutes."]}}